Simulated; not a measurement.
{"formula": "Zn3V4(PO4)6", "space_group": "P-1", "property": "Bader charges", "method": {"name": "r²SCAN+U (U = 1 eV on V), with Bader's analysis of the density", "program": "our DFT code", "known_error": "In our tests on over 100 crystals, our DFT code's and VASP's mean charges of an element differed by 0.01 e in the median, and by about 0.3 e at most, in perchlorates, where our DFT code's match a calculation with all the electrons."}, "notes": ["Sites are numbered by element in the order of the structure's list, and are given only where an element's atoms differ by 0.05 e or more.", "A Bader charge is not an oxidation state: in a salt it's usually smaller, and in an alloy it also counts how the atoms share the space.", "Our own script averages the atoms' charges, and gives any maximum of the density on a bond between two like atoms of a non-metal or metalloid to those atoms.", "The remaining notes are on the crystal's structure and ground state.", "In our tests on oxides, the gap in r²SCAN with a U missed measured ones by 0.5 eV on average, and was about as often too wide as too narrow.", "r²SCAN+U can choose the wrong magnetic order, or give one to a crystal that really has none."], "structure": {"cell": {"a": 6.366, "b": 7.861, "c": 9.366, "alpha": 105.64, "beta": 108.58, "gamma": 101.09}, "sites": [["Zn", "1a", 0, 0, 0], ["Zn", "2i", 0.2831, 0.8129, 0.293], ["V", "2i", 0.0444, 0.7148, 0.5223], ["V", "2i", 0.3894, 0.4618, 0.1143], ["P", "2i", 0.0867, 0.5917, 0.8337], ["P", "2i", 0.2277, 0.1437, 0.7683], ["P", "2i", 0.3964, 0.2305, 0.3676], ["O", "2i", 0.0164, 0.1795, 0.6571], ["O", "2i", 0.0628, 0.5416, 0.6548], ["O", "2i", 0.1035, 0.7885, 0.9129], ["O", "2i", 0.1238, 0.5407, 0.1626], ["O", "2i", 0.2151, 0.9428, 0.708], ["O", "2i", 0.2286, 0.201, 0.9409], ["O", "2i", 0.2454, 0.2789, 0.4602], ["O", "2i", 0.2754, 0.0343, 0.2374], ["O", "2i", 0.3075, 0.5427, 0.9197], ["O", "2i", 0.3688, 0.762, 0.5059], ["O", "2i", 0.449, 0.3642, 0.2833], ["O", "2i", 0.4558, 0.2645, 0.7705]], "relaxed_in": "r²SCAN+U (U = 1 eV on V)", "starting_structure": "a measured one from the Crystallography Open Database"}, "values": {"mean_charges_e": {"Zn": 1.45, "V": 2.05, "P": 3.89, "O": -1.5}, "charges_of_unlike_sites_e": {"Zn1": 1.49, "Zn2": 1.43, "O1": -1.51, "O2": -1.49, "O3": -1.52, "O4": -1.5, "O5": -1.49, "O6": -1.49, "O7": -1.48, "O8": -1.49, "O9": -1.5, "O10": -1.5, "O11": -1.48, "O12": -1.47}, "mean_basin_volumes_Å3": {"Zn": 9.8, "V": 8.1, "P": 2.7, "O": 13.6}}, "ground_state": {"method": "r²SCAN+U", "program": "our DFT code", "energy_above_hull_meV_per_atom": 0, "magnetic_order": "antiferromagnetic"}, "run_times": {"this_property": ["Our DFT code, r²SCAN+U single point with Bader charges (74 atoms, 48 k-points, spin-polarised): 3.5 min on 16 vCPUs (AMD EPYC)."]}}